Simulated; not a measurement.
{"formula": "NaNiTc2O8", "space_group": "C2/m", "property": "magnetic ordering temperature, exchange couplings and magnons", "method": {"name": "r²SCAN linear response, with a classical Monte Carlo", "program": "The DFT code and UppASD 6.0.2"}, "notes": ["The spins are turned slightly, with all the electrons free to relax, and the energy is mapped on E = −Σ J e·e over pairs of unit vectors, so a positive J favours parallel spins.", "The response leaves out the U with which the crystal was relaxed.", "The Curie–Weiss temperature is much rougher than an ordering temperature, and can have the wrong sign where couplings compete.", "A coupling's neighbours are the number of such pairs that an atom of its first site has, on average.", "The remaining notes are on the crystal's structure and ground state.", "r²SCAN+U can choose the wrong magnetic order, or give one to a crystal that really has none.", "With a U, an order of the d orbitals can distort a crystal far more than it really does."], "caution": "Some of these results are doubtful; see the notes after them.", "values": {"curie_temperature_K": 141, "mean_field_temperature_K": 238, "curie_weiss_temperature_K": 238, "model_keeps_the_order": true, "magnon_bandwidth_meV": 216, "spin_wave_stiffness_meV_Å2": 460, "exchange_stiffness_pJ_per_m": 1.1, "mean_spins_with_what_they_induce_μB": {"Ni": 1.0}, "chief_couplings": [{"pair": "Ni–Ni", "distance_Å": 5.24, "neighbours": 4, "J_meV": 2.9}, {"pair": "Ni–Ni", "distance_Å": 5.71, "neighbours": 2, "J_meV": 22.3}, {"pair": "Ni–Ni", "distance_Å": 8.62, "neighbours": 4, "J_meV": 0.46}, {"pair": "Ni–Ni", "distance_Å": 8.78, "neighbours": 2, "J_meV": 0.5}, {"pair": "Ni–Ni", "distance_Å": 9.63, "neighbours": 4, "J_meV": 0.35}]}, "structure": {"cell": {"a": 8.783, "b": 5.715, "c": 6.818, "beta": 90.37}, "sites": [["Na", "2a", 0, 0, 0], ["Ni", "2c", 0, 0, 0.5], ["Tc", "4i", 0.3596, 0, 0.7346], ["O", "4i", 0.2258, 0, 0.5466], ["O", "4i", 0.266, 0, 0.9528], ["O", "8j", 0.0258, 0.2488, 0.2842]], "relaxed_in": "r²SCAN+U (U = 2.4 eV on Ni)", "starting_structure": "a calculated one from the Alexandria database"}, "ground_state": {"method": "r²SCAN+U", "program": "dft", "energy_above_hull_meV_per_atom": 57, "magnetic_order": "ferromagnetic"}, "notes_on_the_results": {"notes": ["An oxide or a halide without a gap is often a false metal, whose couplings can be far from the real crystal's.", "In this calculation it is a metal. The moment on Tc (0.24 μB) counts as induced, and not as a spin. Induced moments are by Hirshfeld's partitioning.", "All of one atom's couplings add up to: Ni +61.5 meV. The model fades them out between 12 and 24 Å, and each sum is of the faded ones, though the chief couplings are given whole.", "In the model this order is stable against every small turn, so no spiral, canting or other order lies lower.", "Moments this small change their size as they turn, which the model leaves out, so the temperatures may be wrong by a factor of two or more.", "The magnons are from linear spin-wave theory without anisotropy. Their stiffness is the geometric mean of three principal values that run from 130 to 1500 meV Å². The higher magnons would be broadened by the electrons' spin flips. The model holds these small moments at a fixed size, so its magnons may be far off.", "The response is on a k-mesh of 600 points, with a smearing of 0.1 eV.", "A metal's distant couplings converge slowly. In our test on 142 metals of up to 16 atoms, by the force theorem, a k-mesh 1.5 times as fine, with the couplings faded out by 36 Å, changed the mean-field temperature by a median 1%. It changed those stiffnesses and magnon speeds that we would give as values by a median 3%, and one in ten by over 14%, and it reversed the order's stability against small turns in 9 of the metals.", "The remaining notes are on the crystal's structure and ground state.", "The crystal's relaxation moved far from the starting structure.", "The crystal's relaxation began in space group P-3m1 with 12 atoms in the primitive cell, and didn't keep that symmetry.", "The crystal comes out as a metal with its U, which suits insulators: a U favours moments, and an order of charges or orbitals that would open a gap can be missed."]}, "run_times": {"this_property": ["r²SCAN single point (12 atoms, 84 k-points, spin-polarised, light settings): 39 s on 4 vCPUs (Intel Xeon).", "r²SCAN single point with exchange couplings (12 atoms, 600 k-points, spin-polarised): 8.5 min on 8 vCPUs (Intel Xeon).", "UppASD, classical Heisenberg Monte Carlo temperature scan with the model's ground state and spin waves (1 spin and 171 couplings per cell, supercells of some thousands of spins): 2.1 min on 2 vCPUs (Intel Xeon).", "Together these used 75 vCPU-minutes."]}}